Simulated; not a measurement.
{"material": "CaSi on Ga₂AsSb(110)", "family": "semiconductors under one contact", "design": {"semiconductor": "Ga2AsSb", "face": "(110)", "contact": "CaSi"}, "name": "CaSi on Ga₂AsSb(110)", "semiconductor": "Ga2AsSb", "semiconductor_face": "(110)", "contact": "CaSi", "contact_structure": "CrB type", "contact_space_group": "Cmcm", "spin": "none, so any magnetic order is left out", "terminating_element": null, "segregated_element": null, "method": "Periodic cells of alternating semiconductor and contact, each with two interfaces and its own orientation of the contact, which takes the strain. The learned potential PET-MAD chose each cell's endings and arrangement. Our DFT code then relaxed all but the semiconductor's middle in r²SCAN (PAW, 480 eV). A barrier joins r²SCAN's Fermi level to the bulk's HSE06 band edges through the electrostatic potential in that middle, with spin–orbit coupling in the valence edge. It and the interface energy are means of the cell's two interfaces. The interface energy is against the bulk semiconductor and the strained contact, whose strain energy is the learned potential's, at the chemical potentials given, which are in the middle of any range that is left free, and against the pure element for any added atoms. That with no reservoir has each cell at the potentials that favour it least, of those that the two crystals allow with the difference between the two mixed elements held as given. A relaxation has settled once its forces are under 0.12 eV/Å and the next step promises under 0.03 eV, or once they are under 0.35 eV/Å and two steps have gained under 0.03 eV.", "check_against_measurements": {"summary": "The calculated electron barriers were compared with 84 published values, for cleanly laid metals and a few silicides on 16 semiconductors, and their difference between two semiconductors under one contact was 0.42 eV off (root mean square), or 0.38 eV without two partly finished cases. Diamond, SiC, GaN and ZnO were then set aside, as their barriers had been 0.6 to 1.2 eV off in separate checks of changing the contact, and on the other eleven it was 0.30 eV off, against 0.58 eV for predicting none, with barriers that were 0.16 eV too low on average, and nearly 0.4 eV on ZnS, ZnTe and CdTe. The difference between two contacts on one III–V crystal was worse than predicting none, and so was that between two nitrides or other such compounds on Si or Ge. On Ge, counting a later comparison, six of the seven contacts that were calculated under 0.35 eV measure 0.49 to 0.60. The ordered alloys, InAs, GaSb, AlSb, AlP, BP, BAs, BeTe, CdSe, the polar faces of CdS, compound contacts on any of these but Si and Ge, hole barriers, interface energies and the effect of changing the face are unchecked.", "properties": {"electron barrier": {"bar": "missed, with an error in a change of 0.42 eV, against a bar of 0.40 and 1.50 for predicting no change, once two partly finished cases are counted", "least_change_taken_as_resolved": "0.45 eV"}}, "failed": {"a barrier's change between two contacts on one III–V crystal": "an error in a change of 0.22 eV, against a bar of 0.40 and 0.17 for predicting no change", "a barrier's change between two nitrides or other such compounds on Si or Ge": "an error in a change of 0.36 eV, against a bar of 0.40 and 0.26 for predicting no change"}}, "notes": ["arsenic's chemical potential is against its layers as r²SCAN relaxed them, which lie much further apart than in grey arsenic", "every interface is clean and at 0 K; the search lets the outer 3 to 4 Å of each crystal mix, which for a reactive metal can take up most or all of the contact, as that may be only 11 Å thick", "the search is short and can miss the lowest arrangement, and the barriers have no image lowering or band bending", "the k-mesh is shifted to leave out the zone's centre, so states at a band's very edge aren't sampled; a negative barrier means that the Fermi level lies in the band, and its size is rough", "VASP supplied the band edges' small steps from the k-mesh to the true extrema, and the spin–orbit shift", "the two mixed elements' chemical potentials differ as the energies of formation of GaAs and GaSb do, or as nearly as the contact allows", "Ga₂AsSb is an ordered crystal, which stands for the alloy with equal parts", "a parent compound's calculated gap is 0.2 to 0.4 eV too narrow, so this crystal's is probably narrower than the real alloy's"], "caution": "Some of these results are doubtful; see the notes after them.", "electron_barrier_eV": 0.1, "hole_barrier_eV": 0.32, "hse06_band_gap_eV": 0.41, "interface_energy_J_per_m2": -0.1, "interface_energy_with_no_reservoir_J_per_m2": 0.3, "values_are": "means over the cells", "cells_without_a_result": 0, "barrier_standard_error_eV": 0.08, "barrier_standard_error_is": "from the difference between a cell's two interfaces", "chemical_potentials_against_the_elements_eV": {"Ga": -0.2, "As": -0.63, "Sb": -0.2, "Ca": -0.61, "Si": -0.61}, "cells": [{"contact_face": "(001)", "contact_strains_percent": [2.9, -1.4], "area_angstrom2": 74.0, "formula": "As21Ca24Ga39Sb19Si18", "electron_barrier_eV": -0.03, "hole_barrier_eV": 0.44, "interface_energy_J_per_m2": -0.23, "rough_electron_barriers_at_the_semiconductors_upper_and_lower_faces_from_the_field_in_its_middle_eV": [-0.32, 0.26], "k_mesh": [4, 2, 1], "largest_force_eV_per_angstrom": 0.081, "relaxation_settled": true, "thickest_mixed_layer_angstrom": 3.1, "contact_atoms": 42, "contact_atoms_over_3.6_angstrom_from_the_semiconductors": 23, "structure_from_the_learned_potential": {"lattice_angstrom": [[0.0, 5.905, 0.0], [-12.527, 0.0, 0.0], [5.928, 1.053, 41.218]], "species": ["Si", "Ca", "Si", "Si", "Ca", "Ca", "Ga", "Ga", "As", "As", "Ca", "As", "Ga", "Ga", "Ga", "Ca", "Ca", "Sb", "Sb", "Sb", "Ga", "As", "As", "As", "Ga", "Ga", "Ga", "Ga", "Ga", "Ga", "Sb", "Sb", "Sb", "As", "Ga", "As", "Ga", "As", "Ga", "Ga", "Sb", "Ga", "Sb", "Ga", "Sb", "As", "Ga", "As", "Ga", "As", "Ga", "Ga", "Sb", "Ga", "Sb", "Ga", "Sb", "As", "Ga", "As", "Ga", "As", "Ga", "Ga", "Sb", "Ga", "Sb", "Ga", "Sb", "As", "As", "As", "Ga", "Ga", "Ga", "Ga", "Ga", "Ga", "Sb", "Sb", "Ga", "Sb", "As", "As", "Ga", "As", "Ca", "Ca", "Ga", "Ca", "Sb", "Ca", "Ca", "Si", "Ca", "Si", "Si", "Si", "Si", "Si", "Ca", "Ca", "Ca", "Ca", "Ca", "Ca", "Si", "Si", "Si", "Si", "Si", "Si", "Ca", "Ca", "Ca", "Ca", "Ca", "Ca", "Si", "Si", "Si"], "cartesian_positions_angstrom": [[-10.49, 2.098, -16.573], [-11.42, 4.898, -16.391], [-6.421, 3.795, -16.375], [-1.918, 5.912, -16.383], [-7.489, 0.705, -16.23], [-3.23, 2.903, -16.189], [-4.31, 6.109, -15.361], [-8.65, 3.138, -15.2], [-1.184, 4.432, -14.567], [-5.223, 4.014, -14.285], [-0.156, 1.559, -14.269], [-9.47, 5.229, -14.127], [-4.354, 1.744, -13.328], [-8.438, 1.518, -13.217], [-11.604, 4.451, -12.987], [-3.12, 4.827, -12.287], [-7.426, 4.325, -12.171], [-10.634, 2.165, -11.787], [-2.039, 1.823, -11.7], [-6.301, 1.295, -11.559], [-12.392, 6.036, -11.273], [-4.223, 4.496, -9.491], [-8.32, 4.547, -9.407], [-0.022, 4.566, -9.272], [-2.161, 3.131, -9.356], [-6.27, 3.046, -9.356], [-10.393, 3.248, -9.346], [-4.18, 5.75, -7.354], [-8.338, 5.798, -7.304], [0.003, 5.882, -7.217], [-10.422, 1.51, -7.352], [-2.11, 1.482, -7.318], [-6.248, 1.447, -7.297], [-8.351, 4.429, -5.22], [-10.439, 3.055, -5.22], [-4.176, 4.429, -5.22], [-6.264, 3.055, -5.22], [-12.527, 4.429, -5.22], [-2.088, 3.055, -5.22], [-8.351, 5.803, -3.132], [-10.439, 1.476, -3.132], [-4.176, 5.803, -3.132], [-6.264, 1.476, -3.132], [-12.527, 5.803, -3.132], [-2.088, 1.476, -3.132], [-8.351, 4.429, -1.044], [-10.439, 3.055, -1.044], [-4.176, 4.429, -1.044], [-6.264, 3.055, -1.044], [-12.527, 4.429, -1.044], [-2.088, 3.055, -1.044], [-8.351, 5.803, 1.044], [-10.439, 1.476, 1.044], [-4.176, 5.803, 1.044], [-6.264, 1.476, 1.044], [-12.527, 5.803, 1.044], [-2.088, 1.476, 1.044], [-8.351, 4.429, 3.132], [-10.439, 3.055, 3.132], [-4.176, 4.429, 3.132], [-6.264, 3.055, 3.132], [-12.527, 4.429, 3.132], [-2.088, 3.055, 3.132], [-8.351, 5.803, 5.22], [-10.439, 1.476, 5.22], [-4.176, 5.803, 5.22], [-6.264, 1.476, 5.22], [-12.527, 5.803, 5.22], [-2.088, 1.476, 5.22], [-0.059, 4.331, 7.185], [-8.377, 4.405, 7.27], [-4.163, 4.509, 7.312], [-6.259, 3.135, 7.29], [-10.477, 3.03, 7.388], [-2.21, 2.955, 7.394], [-0.148, 5.802, 9.109], [-3.992, 0.378, 9.042], [-8.169, 5.756, 9.294], [-6.253, 1.624, 9.433], [-10.416, 1.217, 9.5], [-1.796, 1.661, 9.501], [-1.131, 3.994, 10.87], [-2.975, 5.837, 11.259], [-8.095, 4.668, 11.482], [-6.917, 2.583, 11.857], [-10.833, 1.335, 12.175], [-10.854, 4.23, 12.432], [-5.572, 5.851, 12.818], [-8.498, 0.798, 12.97], [-1.358, 1.758, 12.954], [-4.385, 2.957, 13.013], [-2.616, 4.584, 15.022], [-6.869, 2.673, 15.064], [-12.245, 3.655, 15.107], [-10.977, 0.751, 15.127], [-8.048, 5.607, 15.143], [-3.844, 1.511, 15.148], [-4.439, 2.942, 17.024], [-0.28, 4.956, 17.07], [-8.636, 1.073, 17.072], [-5.681, 5.848, 17.002], [-1.436, 1.964, 17.008], [-9.872, 3.94, 16.992], [-2.656, 4.648, 18.963], [-11.028, 0.723, 19.0], [-6.836, 2.696, 18.978], [-3.851, 1.616, 18.964], [-12.217, 3.63, 19.038], [-8.05, 5.603, 19.007], [-4.45, 2.994, 20.881], [-0.291, 4.966, 20.98], [-8.659, 1.075, 20.939], [-5.663, 5.914, 20.958], [-1.478, 1.962, 20.944], [-9.856, 3.94, 20.979], [-2.688, 4.642, 22.836], [-11.079, 0.707, 22.917], [-6.838, 2.765, 22.888], [-3.838, 1.712, 22.85], [-12.199, 3.558, 22.962], [-8.068, 5.635, 22.866]]}, "structure_relaxed_in_r2scan": {"lattice_angstrom": [[0.0, 5.905, 0.0], [-12.527, 0.0, 0.0], [5.958, 1.057, 41.188]], "species": ["Si", "Ca", "Si", "Si", "Ca", "Ca", "Ga", "Ga", "As", "As", "Ca", "As", "Ga", "Ga", "Ga", "Ca", "Ca", "Sb", "Sb", "Sb", "Ga", "As", "As", "As", "Ga", "Ga", "Ga", "Ga", "Ga", "Ga", "Sb", "Sb", "Sb", "As", "Ga", "As", "Ga", "As", "Ga", "Ga", "Sb", "Ga", "Sb", "Ga", "Sb", "As", "Ga", "As", "Ga", "As", "Ga", "Ga", "Sb", "Ga", "Sb", "Ga", "Sb", "As", "Ga", "As", "Ga", "As", "Ga", "Ga", "Sb", "Ga", "Sb", "Ga", "Sb", "As", "As", "As", "Ga", "Ga", "Ga", "Ga", "Ga", "Ga", "Sb", "Sb", "Ga", "Sb", "As", "As", "Ga", "As", "Ca", "Ca", "Ga", "Ca", "Sb", "Ca", "Ca", "Si", "Ca", "Si", "Si", "Si", "Si", "Si", "Ca", "Ca", "Ca", "Ca", "Ca", "Ca", "Si", "Si", "Si", "Si", "Si", "Si", "Ca", "Ca", "Ca", "Ca", "Ca", "Ca", "Si", "Si", "Si"], "cartesian_positions_angstrom": [[-10.535, 2.074, -16.556], [-11.438, 4.866, -16.379], [-6.506, 3.727, -16.398], [-1.944, 5.911, -16.326], [-7.45, 0.663, -16.193], [-3.222, 2.92, -16.169], [-4.303, 6.17, -15.336], [-8.692, 3.099, -15.183], [-1.178, 4.421, -14.53], [-5.254, 4.079, -14.356], [-0.144, 1.541, -14.252], [-9.48, 5.234, -14.178], [-4.359, 1.767, -13.344], [-8.482, 1.501, -13.23], [-11.573, 4.464, -12.967], [-3.157, 4.84, -12.292], [-7.445, 4.308, -12.192], [-10.64, 2.192, -11.763], [-2.026, 1.811, -11.695], [-6.306, 1.284, -11.571], [-12.371, 6.045, -11.267], [-4.215, 4.494, -9.488], [-8.305, 4.564, -9.407], [-0.019, 4.565, -9.259], [-2.152, 3.122, -9.373], [-6.263, 3.043, -9.374], [-10.384, 3.276, -9.328], [-4.174, 5.75, -7.356], [-8.323, 5.802, -7.299], [0.007, 5.891, -7.211], [-10.411, 1.507, -7.353], [-2.109, 1.486, -7.319], [-6.24, 1.453, -7.303], [-8.351, 4.429, -5.22], [-10.439, 3.055, -5.22], [-4.176, 4.429, -5.22], [-6.264, 3.055, -5.22], [-12.527, 4.429, -5.22], [-2.088, 3.055, -5.22], [-8.351, 5.803, -3.132], [-10.439, 1.476, -3.132], [-4.176, 5.803, -3.132], [-6.264, 1.476, -3.132], [-12.527, 5.803, -3.132], [-2.088, 1.476, -3.132], [-8.351, 4.429, -1.044], [-10.439, 3.055, -1.044], [-4.176, 4.429, -1.044], [-6.264, 3.055, -1.044], [-12.527, 4.429, -1.044], [-2.088, 3.055, -1.044], [-8.351, 5.803, 1.044], [-10.439, 1.476, 1.044], [-4.176, 5.803, 1.044], [-6.264, 1.476, 1.044], [-12.527, 5.803, 1.044], [-2.088, 1.476, 1.044], [-8.351, 4.429, 3.132], [-10.439, 3.055, 3.132], [-4.176, 4.429, 3.132], [-6.264, 3.055, 3.132], [-12.527, 4.429, 3.132], [-2.088, 3.055, 3.132], [-8.351, 5.803, 5.22], [-10.439, 1.476, 5.22], [-4.176, 5.803, 5.22], [-6.264, 1.476, 5.22], [-12.527, 5.803, 5.22], [-2.088, 1.476, 5.22], [-0.069, 4.316, 7.165], [-8.385, 4.399, 7.266], [-4.16, 4.507, 7.313], [-6.266, 3.138, 7.292], [-10.486, 3.011, 7.41], [-2.215, 2.936, 7.402], [-0.145, 5.806, 9.078], [-4.0, 0.368, 9.048], [-8.149, 5.734, 9.29], [-6.26, 1.623, 9.436], [-10.412, 1.186, 9.507], [-1.799, 1.656, 9.532], [-1.091, 3.975, 10.828], [-2.93, 5.82, 11.254], [-8.091, 4.668, 11.482], [-6.938, 2.568, 11.856], [-10.833, 1.355, 12.171], [-10.832, 4.24, 12.468], [-5.554, 5.849, 12.784], [-8.5, 0.782, 12.941], [-1.339, 1.787, 12.985], [-4.377, 2.95, 12.963], [-2.645, 4.59, 15.051], [-6.865, 2.69, 15.052], [-12.266, 3.692, 15.076], [-10.996, 0.76, 15.123], [-8.038, 5.612, 15.111], [-3.83, 1.528, 15.122], [-4.447, 2.935, 17.008], [-0.294, 4.955, 17.07], [-8.641, 1.06, 17.051], [-5.666, 5.864, 16.992], [-1.439, 1.963, 17.017], [-9.878, 3.948, 16.992], [-2.657, 4.649, 18.979], [-11.038, 0.715, 19.013], [-6.841, 2.696, 18.975], [-3.845, 1.64, 18.955], [-12.209, 3.639, 19.017], [-8.039, 5.624, 18.988], [-4.46, 2.983, 20.884], [-0.305, 4.935, 20.969], [-8.666, 1.06, 20.927], [-5.664, 5.918, 20.979], [-1.473, 1.951, 20.969], [-9.861, 3.937, 20.988], [-2.695, 4.65, 22.842], [-11.102, 0.665, 22.953], [-6.841, 2.763, 22.898], [-3.848, 1.703, 22.839], [-12.181, 3.543, 22.942], [-8.067, 5.667, 22.879]]}}, {"contact_face": "(111)", "contact_strains_percent": [2.1, -3.1], "area_angstrom2": 98.6, "formula": "As29Ca32Ga53Sb24Si24", "electron_barrier_eV": 0.01, "hole_barrier_eV": 0.4, "interface_energy_J_per_m2": -0.05, "rough_electron_barriers_at_the_semiconductors_upper_and_lower_faces_from_the_field_in_its_middle_eV": [-0.1, 0.11], "k_mesh": [4, 2, 1], "largest_force_eV_per_angstrom": 0.084, "relaxation_settled": true, "thickest_mixed_layer_angstrom": 2.7, "contact_atoms": 56, "contact_atoms_over_3.6_angstrom_from_the_semiconductors": 30, "structure_from_the_learned_potential": {"lattice_angstrom": [[0.0, 5.905, 0.0], [-16.703, 0.0, 0.0], [-2.913, 2.877, 40.857]], "species": ["Si", "Si", "Si", "Ca", "Ca", "Ca", "Ca", "Ca", "Si", "Si", "Ca", "Si", "As", "As", "Ga", "Ga", "Ca", "Ca", "Ca", "Ga", "As", "As", "As", "Ca", "Ga", "Sb", "Sb", "Ga", "Sb", "Ga", "Ga", "Sb", "Ga", "As", "As", "Ga", "As", "Ga", "As", "Ga", "Ga", "Ga", "Ga", "Ga", "Ga", "Sb", "Sb", "Sb", "Sb", "As", "Ga", "As", "Ga", "As", "Ga", "As", "Ga", "Ga", "Sb", "Ga", "Sb", "Ga", "Sb", "Ga", "Sb", "As", "Ga", "As", "Ga", "As", "Ga", "As", "Ga", "Ga", "Sb", "Ga", "Sb", "Ga", "Sb", "Ga", "Sb", "As", "Ga", "As", "Ga", "As", "Ga", "As", "Ga", "Ga", "Sb", "Ga", "Sb", "Ga", "Sb", "Ga", "Sb", "As", "As", "Ga", "As", "Ga", "As", "Ga", "Ga", "Ga", "Sb", "Ga", "Ga", "Ga", "Sb", "Sb", "Sb", "As", "As", "Ga", "As", "Ca", "As", "Ga", "Ca", "Ca", "Ga", "Ga", "Ca", "Ga", "Si", "Si", "Ca", "Si", "Ca", "Ca", "Ca", "Ca", "Ca", "Si", "Si", "Si", "Si", "Si", "Si", "Ca", "Ca", "Ca", "Ca", "Ca", "Ca", "Si", "Si", "Si", "Si", "Si", "Si", "Ca", "Ca", "Ca", "Ca", "Ca", "Ca", "Si", "Si", "Si"], "cartesian_positions_angstrom": [[-15.037, 2.987, -17.939], [-9.607, 5.194, -17.655], [-4.014, 1.363, -17.601], [-15.856, 6.017, -17.652], [-10.264, 2.189, -17.441], [-4.622, 4.299, -17.186], [-1.366, 3.073, -17.098], [-6.974, 1.071, -16.947], [-13.187, 1.669, -17.128], [-7.671, 4.053, -16.814], [-12.768, 4.668, -16.658], [-2.081, 6.161, -16.616], [-15.699, 3.873, -15.713], [-8.311, 2.756, -14.872], [-2.55, 4.507, -14.775], [-12.723, 1.43, -14.784], [-9.197, 5.683, -14.485], [-4.074, 1.848, -14.304], [-0.218, 1.44, -14.147], [-10.817, 2.73, -13.94], [-4.889, 4.933, -13.76], [-11.91, 4.992, -13.778], [-0.606, 4.407, -13.293], [-14.522, 4.19, -13.068], [-7.013, 3.826, -12.956], [-14.653, 1.354, -11.715], [-2.204, 1.629, -11.664], [-4.213, 5.839, -11.473], [-10.216, 1.548, -11.569], [-8.127, 5.681, -11.448], [-12.327, 5.935, -11.431], [-6.296, 1.677, -11.486], [-0.29, 5.785, -11.28], [-12.486, 4.386, -9.472], [-4.221, 4.476, -9.382], [-14.604, 2.965, -9.514], [-0.019, 4.361, -9.322], [-2.165, 3.059, -9.453], [-8.313, 4.51, -9.284], [-10.334, 3.091, -9.415], [-6.279, 3.103, -9.31], [-12.524, 5.768, -7.341], [-16.707, 5.8, -7.288], [-4.164, 5.82, -7.284], [-8.357, 5.865, -7.23], [-14.605, 1.463, -7.351], [-2.088, 1.491, -7.34], [-10.458, 1.491, -7.335], [-6.249, 1.482, -7.279], [-12.527, 4.429, -5.22], [-14.615, 3.055, -5.22], [-8.351, 4.429, -5.22], [-10.439, 3.055, -5.22], [-4.176, 4.429, -5.22], [-6.264, 3.055, -5.22], [-16.703, 4.429, -5.22], [-2.088, 3.055, -5.22], [-12.527, 5.803, -3.132], [-14.615, 1.476, -3.132], [-8.351, 5.803, -3.132], [-10.439, 1.476, -3.132], [-4.176, 5.803, -3.132], [-6.264, 1.476, -3.132], [-16.703, 5.803, -3.132], [-2.088, 1.476, -3.132], [-12.527, 4.429, -1.044], [-14.615, 3.055, -1.044], [-8.351, 4.429, -1.044], [-10.439, 3.055, -1.044], [-4.176, 4.429, -1.044], [-6.264, 3.055, -1.044], [-16.703, 4.429, -1.044], [-2.088, 3.055, -1.044], [-12.527, 5.803, 1.044], [-14.615, 1.476, 1.044], [-8.351, 5.803, 1.044], [-10.439, 1.476, 1.044], [-4.176, 5.803, 1.044], [-6.264, 1.476, 1.044], [-16.703, 5.803, 1.044], [-2.088, 1.476, 1.044], [-12.527, 4.429, 3.132], [-14.615, 3.055, 3.132], [-8.351, 4.429, 3.132], [-10.439, 3.055, 3.132], [-4.176, 4.429, 3.132], [-6.264, 3.055, 3.132], [-16.703, 4.429, 3.132], [-2.088, 3.055, 3.132], [-12.527, 5.803, 5.22], [-14.615, 1.476, 5.22], [-8.351, 5.803, 5.22], [-10.439, 1.476, 5.22], [-4.176, 5.803, 5.22], [-6.264, 1.476, 5.22], [-16.703, 5.803, 5.22], [-2.088, 1.476, 5.22], [-8.31, 4.347, 7.178], [-12.55, 4.426, 7.245], [-10.452, 3.125, 7.207], [-4.188, 4.422, 7.349], [-14.612, 3.07, 7.29], [-0.007, 4.455, 7.396], [-6.228, 2.978, 7.37], [-2.109, 3.038, 7.391], [-8.376, 5.757, 9.132], [-10.466, 1.432, 9.156], [-12.546, 5.788, 9.279], [-16.631, 6.054, 9.368], [-4.264, 5.721, 9.491], [-14.488, 1.678, 9.483], [-6.344, 1.468, 9.596], [-2.19, 1.571, 9.67], [-8.591, 4.312, 11.148], [-12.051, 4.613, 11.499], [-10.25, 2.549, 11.47], [-4.562, 4.331, 11.639], [-16.501, 2.828, 11.657], [-16.169, 5.671, 11.864], [-6.594, 2.879, 12.069], [-13.07, 1.831, 12.422], [-2.236, 5.868, 12.428], [-10.062, 5.944, 12.543], [-2.743, 2.906, 12.618], [-6.851, 5.925, 12.671], [-14.059, 4.921, 12.87], [-3.894, 1.584, 14.467], [-14.903, 3.368, 14.501], [-9.846, 2.839, 14.58], [-9.292, 5.875, 14.843], [-15.69, 0.516, 14.735], [-4.523, 4.549, 14.785], [-1.23, 3.374, 15.267], [-12.285, 5.388, 15.347], [-6.746, 1.679, 15.547], [-2.017, 0.387, 15.51], [-12.979, 2.384, 15.556], [-7.465, 4.571, 15.672], [-2.989, 5.044, 17.358], [-8.495, 3.262, 17.477], [-14.054, 1.096, 17.346], [-14.778, 4.016, 17.532], [-3.683, 2.082, 17.555], [-9.234, 6.176, 17.713], [-5.99, 4.989, 18.324], [-11.531, 2.946, 18.233], [-0.423, 0.909, 18.16], [-1.14, 3.829, 18.337], [-6.688, 2.025, 18.558], [-12.239, 5.855, 18.456], [-2.168, 2.559, 20.176], [-7.756, 0.769, 20.368], [-13.293, 4.588, 20.244], [-13.998, 1.592, 20.49], [-2.877, 5.508, 20.371], [-8.438, 3.668, 20.542], [-5.204, 2.532, 21.184], [-10.759, 0.487, 21.121], [-16.284, 4.288, 20.907], [-0.311, 1.342, 21.169], [-5.947, 5.458, 21.375], [-11.486, 3.401, 21.348]]}, "structure_relaxed_in_r2scan": {"lattice_angstrom": [[0.0, 5.905, 0.0], [-16.703, 0.0, 0.0], [-2.892, 2.888, 40.888]], "species": ["Si", "Si", "Si", "Ca", "Ca", "Ca", "Ca", "Ca", "Si", "Si", "Ca", "Si", "As", "As", "Ga", "Ga", "Ca", "Ca", "Ca", "Ga", "As", "As", "As", "Ca", "Ga", "Sb", "Sb", "Ga", "Sb", "Ga", "Ga", "Sb", "Ga", "As", "As", "Ga", "As", "Ga", "As", "Ga", "Ga", "Ga", "Ga", "Ga", "Ga", "Sb", "Sb", "Sb", "Sb", "As", "Ga", "As", "Ga", "As", "Ga", "As", "Ga", "Ga", "Sb", "Ga", "Sb", "Ga", "Sb", "Ga", "Sb", "As", "Ga", "As", "Ga", "As", "Ga", "As", "Ga", "Ga", "Sb", "Ga", "Sb", "Ga", "Sb", "Ga", "Sb", "As", "Ga", "As", "Ga", "As", "Ga", "As", "Ga", "Ga", "Sb", "Ga", "Sb", "Ga", "Sb", "Ga", "Sb", "As", "As", "Ga", "As", "Ga", "As", "Ga", "Ga", "Ga", "Sb", "Ga", "Ga", "Ga", "Sb", "Sb", "Sb", "As", "As", "Ga", "As", "Ca", "As", "Ga", "Ca", "Ca", "Ga", "Ga", "Ca", "Ga", "Si", "Si", "Ca", "Si", "Ca", "Ca", "Ca", "Ca", "Ca", "Si", "Si", "Si", "Si", "Si", "Si", "Ca", "Ca", "Ca", "Ca", "Ca", "Ca", "Si", "Si", "Si", "Si", "Si", "Si", "Ca", "Ca", "Ca", "Ca", "Ca", "Ca", "Si", "Si", "Si"], "cartesian_positions_angstrom": [[-15.031, 2.98, -17.973], [-9.592, 5.2, -17.675], [-3.988, 1.35, -17.578], [-15.846, 6.015, -17.662], [-10.27, 2.206, -17.396], [-4.615, 4.289, -17.142], [-1.353, 3.059, -17.11], [-6.953, 1.09, -16.964], [-13.144, 1.685, -17.192], [-7.634, 4.071, -16.837], [-12.754, 4.669, -16.674], [-2.058, 6.118, -16.648], [-15.677, 3.886, -15.754], [-8.266, 2.77, -14.905], [-2.513, 4.411, -14.773], [-12.827, 1.501, -14.777], [-9.185, 5.673, -14.523], [-4.09, 1.836, -14.285], [-0.212, 1.48, -14.139], [-10.866, 2.71, -13.973], [-4.864, 4.911, -13.743], [-11.887, 5.048, -13.823], [-0.58, 4.455, -13.248], [-14.482, 4.139, -13.095], [-6.998, 3.834, -12.97], [-14.704, 1.365, -11.653], [-2.19, 1.622, -11.65], [-4.216, 5.86, -11.47], [-10.237, 1.528, -11.576], [-8.148, 5.677, -11.441], [-12.363, 5.938, -11.444], [-6.315, 1.685, -11.493], [-0.254, 5.796, -11.239], [-12.503, 4.376, -9.472], [-4.237, 4.484, -9.373], [-14.628, 2.961, -9.495], [-0.038, 4.36, -9.288], [-2.18, 3.067, -9.46], [-8.32, 4.503, -9.272], [-10.34, 3.09, -9.436], [-6.288, 3.095, -9.313], [-12.526, 5.762, -7.354], [-16.712, 5.805, -7.282], [-4.167, 5.821, -7.286], [-8.365, 5.868, -7.232], [-14.604, 1.462, -7.333], [-2.098, 1.494, -7.338], [-10.464, 1.494, -7.338], [-6.253, 1.479, -7.275], [-12.527, 4.429, -5.22], [-14.615, 3.055, -5.22], [-8.351, 4.429, -5.22], [-10.439, 3.055, -5.22], [-4.176, 4.429, -5.22], [-6.264, 3.055, -5.22], [-16.703, 4.429, -5.22], [-2.088, 3.055, -5.22], [-12.527, 5.803, -3.132], [-14.615, 1.476, -3.132], [-8.351, 5.803, -3.132], [-10.439, 1.476, -3.132], [-4.176, 5.803, -3.132], [-6.264, 1.476, -3.132], [-16.703, 5.803, -3.132], [-2.088, 1.476, -3.132], [-12.527, 4.429, -1.044], [-14.615, 3.055, -1.044], [-8.351, 4.429, -1.044], [-10.439, 3.055, -1.044], [-4.176, 4.429, -1.044], [-6.264, 3.055, -1.044], [-16.703, 4.429, -1.044], [-2.088, 3.055, -1.044], [-12.527, 5.803, 1.044], [-14.615, 1.476, 1.044], [-8.351, 5.803, 1.044], [-10.439, 1.476, 1.044], [-4.176, 5.803, 1.044], [-6.264, 1.476, 1.044], [-16.703, 5.803, 1.044], [-2.088, 1.476, 1.044], [-12.527, 4.429, 3.132], [-14.615, 3.055, 3.132], [-8.351, 4.429, 3.132], [-10.439, 3.055, 3.132], [-4.176, 4.429, 3.132], [-6.264, 3.055, 3.132], [-16.703, 4.429, 3.132], [-2.088, 3.055, 3.132], [-12.527, 5.803, 5.22], [-14.615, 1.476, 5.22], [-8.351, 5.803, 5.22], [-10.439, 1.476, 5.22], [-4.176, 5.803, 5.22], [-6.264, 1.476, 5.22], [-16.703, 5.803, 5.22], [-2.088, 1.476, 5.22], [-8.3, 4.338, 7.169], [-12.546, 4.42, 7.23], [-10.446, 3.116, 7.232], [-4.18, 4.418, 7.339], [-14.602, 3.062, 7.295], [0.005, 4.441, 7.36], [-6.216, 2.972, 7.378], [-2.103, 3.027, 7.384], [-8.364, 5.739, 9.136], [-10.446, 1.412, 9.174], [-12.554, 5.805, 9.255], [-16.623, 6.024, 9.338], [-4.225, 5.72, 9.487], [-14.5, 1.677, 9.482], [-6.318, 1.458, 9.59], [-2.149, 1.548, 9.612], [-8.582, 4.288, 11.138], [-12.075, 4.617, 11.469], [-10.291, 2.546, 11.515], [-4.571, 4.325, 11.649], [-16.522, 2.77, 11.676], [-16.237, 5.6, 11.828], [-6.594, 2.877, 12.054], [-13.057, 1.876, 12.436], [-2.265, 5.894, 12.395], [-10.083, 5.845, 12.525], [-2.779, 2.924, 12.732], [-6.852, 5.936, 12.62], [-14.059, 4.967, 12.836], [-3.91, 1.643, 14.536], [-14.906, 3.396, 14.486], [-9.877, 2.839, 14.609], [-9.273, 5.883, 14.818], [-15.702, 0.539, 14.712], [-4.543, 4.592, 14.806], [-1.228, 3.398, 15.274], [-12.3, 5.411, 15.335], [-6.773, 1.69, 15.535], [-2.059, 0.383, 15.487], [-12.993, 2.413, 15.557], [-7.484, 4.584, 15.69], [-2.974, 5.081, 17.393], [-8.496, 3.254, 17.493], [-14.042, 1.118, 17.348], [-14.781, 4.034, 17.524], [-3.702, 2.101, 17.582], [-9.253, 6.174, 17.713], [-5.994, 4.985, 18.34], [-11.534, 2.963, 18.237], [-0.419, 0.911, 18.159], [-1.15, 3.811, 18.317], [-6.702, 2.026, 18.565], [-12.242, 5.873, 18.461], [-2.154, 2.587, 20.189], [-7.751, 0.776, 20.367], [-13.26, 4.612, 20.251], [-14.003, 1.602, 20.532], [-2.868, 5.518, 20.404], [-8.434, 3.666, 20.574], [-5.19, 2.539, 21.222], [-10.742, 0.51, 21.147], [-16.262, 4.285, 20.902], [-0.312, 1.325, 21.156], [-5.969, 5.464, 21.404], [-11.475, 3.425, 21.356]]}}, {"contact_face": "(111)", "contact_strains_percent": [2.1, -3.1], "area_angstrom2": 98.6, "formula": "As28Ca32Ga52Sb24Si24", "electron_barrier_eV": 0.22, "hole_barrier_eV": 0.19, "interface_energy_J_per_m2": -0.07, "rough_electron_barriers_at_the_semiconductors_upper_and_lower_faces_from_the_field_in_its_middle_eV": [0.14, 0.3], "k_mesh": [4, 2, 1], "largest_force_eV_per_angstrom": 0.084, "relaxation_settled": true, "thickest_mixed_layer_angstrom": 1.4, "contact_atoms": 56, "contact_atoms_over_3.6_angstrom_from_the_semiconductors": 30, "structure_from_the_learned_potential": {"lattice_angstrom": [[0.0, 5.905, 0.0], [-16.703, 0.0, 0.0], [8.099, -0.274, 40.799]], "species": ["Si", "Si", "Si", "Ca", "Ca", "Ca", "Ca", "Si", "Ca", "Si", "Ca", "Si", "Ga", "Ga", "Ga", "Ca", "As", "Ca", "Ca", "As", "As", "Ca", "As", "Sb", "Ga", "Sb", "Sb", "Ga", "Sb", "Ga", "Ga", "As", "As", "As", "Ga", "Ga", "As", "Ga", "Ga", "Ga", "Ga", "Ga", "Ga", "Sb", "Sb", "Sb", "Sb", "As", "Ga", "As", "Ga", "As", "Ga", "As", "Ga", "Ga", "Sb", "Ga", "Sb", "Ga", "Sb", "Ga", "Sb", "As", "Ga", "As", "Ga", "As", "Ga", "As", "Ga", "Ga", "Sb", "Ga", "Sb", "Ga", "Sb", "Ga", "Sb", "As", "Ga", "As", "Ga", "As", "Ga", "As", "Ga", "Ga", "Sb", "Ga", "Sb", "Ga", "Sb", "Ga", "Sb", "As", "As", "As", "As", "Ga", "Ga", "Ga", "Ga", "Ga", "Ga", "Ga", "Ga", "Sb", "Sb", "Sb", "Sb", "As", "As", "Ga", "As", "Ca", "As", "Ca", "Ca", "Ca", "Ga", "Ga", "Ga", "Ga", "Si", "Si", "Si", "Ca", "Ca", "Ca", "Ca", "Ca", "Ca", "Si", "Si", "Si", "Si", "Si", "Si", "Ca", "Ca", "Ca", "Ca", "Ca", "Ca", "Si", "Si", "Si", "Si", "Si", "Si", "Ca", "Ca", "Ca", "Ca", "Ca", "Ca", "Si", "Si", "Si"], "cartesian_positions_angstrom": [[-3.711, 2.43, -17.602], [-14.877, 0.861, -17.536], [-9.273, 4.689, -17.376], [-6.678, 2.877, -17.425], [-1.104, 0.765, -17.418], [-12.308, 5.081, -17.016], [-10.082, 1.77, -16.81], [-13.064, 2.185, -16.806], [-4.44, 5.381, -16.733], [-7.391, 6.004, -16.668], [-15.52, 3.859, -16.503], [-1.857, 3.561, -16.588], [-6.615, 4.376, -14.822], [-10.302, 5.408, -14.659], [-2.127, 4.832, -14.582], [-4.181, 2.304, -14.194], [-16.615, 4.853, -13.729], [-8.065, 1.516, -13.92], [-12.507, 1.846, -13.94], [-12.604, 4.741, -13.85], [-4.373, 5.231, -13.67], [-0.114, 1.897, -13.907], [-8.485, 4.407, -13.266], [-10.401, 1.528, -11.61], [-12.491, 5.735, -11.525], [-14.602, 1.539, -11.619], [-2.121, 1.592, -11.598], [-16.686, 5.842, -11.389], [-6.221, 1.64, -11.509], [-4.197, 5.946, -11.255], [-8.324, 5.843, -11.228], [-16.689, 4.419, -9.375], [-12.527, 4.414, -9.416], [-4.162, 4.424, -9.331], [-10.45, 3.032, -9.468], [-14.598, 3.027, -9.479], [-8.361, 4.422, -9.256], [-2.069, 3.061, -9.442], [-6.273, 3.094, -9.365], [-12.531, 5.796, -7.33], [-16.689, 5.811, -7.306], [-4.158, 5.822, -7.283], [-8.368, 5.84, -7.25], [-14.608, 1.491, -7.334], [-10.457, 1.494, -7.327], [-2.072, 1.493, -7.327], [-6.256, 1.48, -7.302], [-12.527, 4.429, -5.22], [-14.615, 3.055, -5.22], [-8.351, 4.429, -5.22], [-10.439, 3.055, -5.22], [-4.176, 4.429, -5.22], [-6.264, 3.055, -5.22], [-16.703, 4.429, -5.22], [-2.088, 3.055, -5.22], [-12.527, 5.803, -3.132], [-14.615, 1.476, -3.132], [-8.351, 5.803, -3.132], [-10.439, 1.476, -3.132], [-4.176, 5.803, -3.132], [-6.264, 1.476, -3.132], [-16.703, 5.803, -3.132], [-2.088, 1.476, -3.132], [-12.527, 4.429, -1.044], [-14.615, 3.055, -1.044], [-8.351, 4.429, -1.044], [-10.439, 3.055, -1.044], [-4.176, 4.429, -1.044], [-6.264, 3.055, -1.044], [-16.703, 4.429, -1.044], [-2.088, 3.055, -1.044], [-12.527, 5.803, 1.044], [-14.615, 1.476, 1.044], [-8.351, 5.803, 1.044], [-10.439, 1.476, 1.044], [-4.176, 5.803, 1.044], [-6.264, 1.476, 1.044], [-16.703, 5.803, 1.044], [-2.088, 1.476, 1.044], [-12.527, 4.429, 3.132], [-14.615, 3.055, 3.132], [-8.351, 4.429, 3.132], [-10.439, 3.055, 3.132], [-4.176, 4.429, 3.132], [-6.264, 3.055, 3.132], [-16.703, 4.429, 3.132], [-2.088, 3.055, 3.132], [-12.527, 5.803, 5.22], [-14.615, 1.476, 5.22], [-8.351, 5.803, 5.22], [-10.439, 1.476, 5.22], [-4.176, 5.803, 5.22], [-6.264, 1.476, 5.22], [-16.703, 5.803, 5.22], [-2.088, 1.476, 5.22], [-8.382, 4.396, 7.197], [-12.543, 4.387, 7.273], [-4.172, 4.427, 7.289], [-16.693, 4.4, 7.324], [-6.27, 3.085, 7.307], [-2.081, 3.038, 7.335], [-10.481, 3.009, 7.344], [-14.618, 2.995, 7.374], [-8.52, 5.913, 9.093], [-12.402, 5.791, 9.286], [-4.123, 5.826, 9.315], [-16.668, 5.815, 9.369], [-6.3, 1.509, 9.423], [-2.011, 1.57, 9.501], [-14.505, 1.474, 9.526], [-10.486, 1.646, 9.583], [-8.711, 4.398, 11.039], [-4.45, 4.686, 11.538], [-6.49, 3.116, 11.636], [-12.323, 4.761, 11.638], [-16.35, 2.193, 11.832], [-0.19, 5.09, 11.858], [-3.739, 1.722, 12.007], [-12.572, 1.855, 12.221], [-6.926, 6.055, 12.604], [-9.977, 5.902, 12.65], [-14.547, 4.969, 12.798], [-8.848, 2.69, 12.847], [-2.492, 4.596, 13.249], [-14.706, 0.81, 14.553], [-3.354, 2.699, 14.742], [-9.061, 4.496, 14.728], [-12.112, 4.859, 14.705], [-0.975, 0.853, 14.91], [-6.397, 2.937, 14.882], [-9.828, 1.582, 15.44], [-15.433, 3.647, 15.457], [-4.2, 5.649, 15.539], [-12.806, 1.909, 15.562], [-7.202, 5.831, 15.647], [-1.648, 3.907, 15.882], [-11.975, 0.496, 17.425], [-6.377, 4.472, 17.535], [-0.79, 2.462, 17.605], [-9.385, 4.72, 17.69], [-3.8, 2.838, 17.759], [-14.951, 0.809, 17.639], [-12.769, 3.462, 18.283], [-7.217, 1.536, 18.34], [-1.626, 5.505, 18.447], [-10.217, 1.784, 18.497], [-4.636, 5.806, 18.582], [-15.743, 3.8, 18.55], [-9.362, 0.412, 20.324], [-3.797, 4.424, 20.423], [-14.913, 2.38, 20.328], [-6.774, 4.704, 20.65], [-1.208, 2.749, 20.627], [-12.344, 0.674, 20.511], [-10.174, 3.362, 21.181], [-4.608, 1.516, 21.171], [-15.695, 5.398, 21.195], [-7.636, 1.77, 21.354], [-2.018, 5.686, 21.489], [-13.134, 3.619, 21.376]]}, "structure_relaxed_in_r2scan": {"lattice_angstrom": [[0.0, 5.905, 0.0], [-16.703, 0.0, 0.0], [8.122, -0.248, 40.816]], "species": ["Si", "Si", "Si", "Ca", "Ca", "Ca", "Ca", "Si", "Ca", "Si", "Ca", "Si", "Ga", "Ga", "Ga", "Ca", "As", "Ca", "Ca", "As", "As", "Ca", "As", "Sb", "Ga", "Sb", "Sb", "Ga", "Sb", "Ga", "Ga", "As", "As", "As", "Ga", "Ga", "As", "Ga", "Ga", "Ga", "Ga", "Ga", "Ga", "Sb", "Sb", "Sb", "Sb", "As", "Ga", "As", "Ga", "As", "Ga", "As", "Ga", "Ga", "Sb", "Ga", "Sb", "Ga", "Sb", "Ga", "Sb", "As", "Ga", "As", "Ga", "As", "Ga", "As", "Ga", "Ga", "Sb", "Ga", "Sb", "Ga", "Sb", "Ga", "Sb", "As", "Ga", "As", "Ga", "As", "Ga", "As", "Ga", "Ga", "Sb", "Ga", "Sb", "Ga", "Sb", "Ga", "Sb", "As", "As", "As", "As", "Ga", "Ga", "Ga", "Ga", "Ga", "Ga", "Ga", "Ga", "Sb", "Sb", "Sb", "Sb", "As", "As", "Ga", "As", "Ca", "As", "Ca", "Ca", "Ca", "Ga", "Ga", "Ga", "Ga", "Si", "Si", "Si", "Ca", "Ca", "Ca", "Ca", "Ca", "Ca", "Si", "Si", "Si", "Si", "Si", "Si", "Ca", "Ca", "Ca", "Ca", "Ca", "Ca", "Si", "Si", "Si", "Si", "Si", "Si", "Ca", "Ca", "Ca", "Ca", "Ca", "Ca", "Si", "Si", "Si"], "cartesian_positions_angstrom": [[-3.693, 2.426, -17.593], [-14.862, 0.842, -17.578], [-9.255, 4.652, -17.441], [-6.682, 2.855, -17.409], [-1.074, 0.76, -17.41], [-12.297, 5.054, -16.993], [-10.094, 1.761, -16.823], [-13.069, 2.162, -16.82], [-4.466, 5.369, -16.723], [-7.415, 6.0, -16.693], [-15.483, 3.876, -16.493], [-1.832, 3.558, -16.601], [-6.647, 4.373, -14.831], [-10.288, 5.435, -14.697], [-2.136, 4.657, -14.502], [-4.303, 2.295, -14.075], [-16.607, 4.911, -13.752], [-8.117, 1.526, -13.91], [-12.48, 1.868, -13.934], [-12.606, 4.759, -13.887], [-4.345, 5.224, -13.691], [-0.04, 1.963, -13.805], [-8.51, 4.402, -13.255], [-10.414, 1.522, -11.598], [-12.478, 5.715, -11.528], [-14.576, 1.523, -11.601], [-2.123, 1.61, -11.591], [-16.693, 5.86, -11.374], [-6.246, 1.625, -11.504], [-4.198, 5.954, -11.245], [-8.34, 5.844, -11.226], [-16.687, 4.421, -9.376], [-12.527, 4.416, -9.408], [-4.16, 4.422, -9.329], [-10.455, 3.036, -9.46], [-14.592, 3.034, -9.468], [-8.366, 4.421, -9.26], [-2.066, 3.072, -9.427], [-6.276, 3.1, -9.368], [-12.529, 5.802, -7.321], [-16.688, 5.818, -7.3], [-4.161, 5.829, -7.277], [-8.366, 5.844, -7.247], [-14.608, 1.492, -7.334], [-10.455, 1.494, -7.327], [-2.073, 1.492, -7.328], [-6.256, 1.483, -7.307], [-12.527, 4.429, -5.22], [-14.615, 3.055, -5.22], [-8.351, 4.429, -5.22], [-10.439, 3.055, -5.22], [-4.176, 4.429, -5.22], [-6.264, 3.055, -5.22], [-16.703, 4.429, -5.22], [-2.088, 3.055, -5.22], [-12.527, 5.803, -3.132], [-14.615, 1.476, -3.132], [-8.351, 5.803, -3.132], [-10.439, 1.476, -3.132], [-4.176, 5.803, -3.132], [-6.264, 1.476, -3.132], [-16.703, 5.803, -3.132], [-2.088, 1.476, -3.132], [-12.527, 4.429, -1.044], [-14.615, 3.055, -1.044], [-8.351, 4.429, -1.044], [-10.439, 3.055, -1.044], [-4.176, 4.429, -1.044], [-6.264, 3.055, -1.044], [-16.703, 4.429, -1.044], [-2.088, 3.055, -1.044], [-12.527, 5.803, 1.044], [-14.615, 1.476, 1.044], [-8.351, 5.803, 1.044], [-10.439, 1.476, 1.044], [-4.176, 5.803, 1.044], [-6.264, 1.476, 1.044], [-16.703, 5.803, 1.044], [-2.088, 1.476, 1.044], [-12.527, 4.429, 3.132], [-14.615, 3.055, 3.132], [-8.351, 4.429, 3.132], [-10.439, 3.055, 3.132], [-4.176, 4.429, 3.132], [-6.264, 3.055, 3.132], [-16.703, 4.429, 3.132], [-2.088, 3.055, 3.132], [-12.527, 5.803, 5.22], [-14.615, 1.476, 5.22], [-8.351, 5.803, 5.22], [-10.439, 1.476, 5.22], [-4.176, 5.803, 5.22], [-6.264, 1.476, 5.22], [-16.703, 5.803, 5.22], [-2.088, 1.476, 5.22], [-8.378, 4.404, 7.208], [-12.538, 4.386, 7.278], [-4.167, 4.433, 7.281], [-16.685, 4.404, 7.321], [-6.27, 3.098, 7.298], [-2.076, 3.048, 7.327], [-10.469, 3.007, 7.354], [-14.612, 2.992, 7.373], [-8.495, 5.929, 9.104], [-12.417, 5.795, 9.298], [-4.124, 5.847, 9.297], [-16.687, 5.812, 9.374], [-6.299, 1.536, 9.424], [-2.009, 1.585, 9.487], [-14.529, 1.474, 9.535], [-10.484, 1.64, 9.603], [-8.733, 4.357, 11.035], [-4.452, 4.703, 11.497], [-6.476, 3.113, 11.658], [-12.267, 4.774, 11.642], [-16.392, 2.273, 11.82], [-0.206, 5.174, 11.887], [-3.739, 1.739, 11.976], [-12.62, 1.858, 12.228], [-6.934, 6.054, 12.56], [-10.004, 5.888, 12.643], [-14.52, 4.834, 12.836], [-8.851, 2.655, 12.873], [-2.505, 4.612, 13.224], [-14.716, 0.765, 14.579], [-3.357, 2.654, 14.744], [-9.079, 4.482, 14.708], [-12.145, 4.836, 14.69], [-0.978, 0.8, 14.864], [-6.405, 2.891, 14.86], [-9.863, 1.571, 15.434], [-15.428, 3.613, 15.442], [-4.199, 5.624, 15.496], [-12.843, 1.881, 15.57], [-7.226, 5.808, 15.618], [-1.648, 3.872, 15.854], [-11.974, 0.499, 17.436], [-6.371, 4.494, 17.515], [-0.801, 2.458, 17.628], [-9.383, 4.711, 17.679], [-3.788, 2.814, 17.721], [-14.957, 0.785, 17.626], [-12.768, 3.448, 18.281], [-7.217, 1.53, 18.322], [-1.618, 5.476, 18.433], [-10.216, 1.757, 18.508], [-4.631, 5.803, 18.568], [-15.747, 3.775, 18.568], [-9.344, 0.417, 20.329], [-3.794, 4.447, 20.404], [-14.886, 2.386, 20.332], [-6.76, 4.702, 20.636], [-1.193, 2.731, 20.647], [-12.33, 0.668, 20.534], [-10.148, 3.362, 21.196], [-4.596, 1.524, 21.166], [-15.706, 5.398, 21.222], [-7.6, 1.757, 21.337], [-2.03, 5.678, 21.487], [-13.104, 3.592, 21.383]]}}, {"contact_face": "(001)", "contact_strains_percent": [4.9, -3.3], "area_angstrom2": 98.6, "formula": "As28Ca33Ga56Sb28Si25", "electron_barrier_eV": 0.18, "hole_barrier_eV": 0.23, "interface_energy_J_per_m2": -0.04, "rough_electron_barriers_at_the_semiconductors_upper_and_lower_faces_from_the_field_in_its_middle_eV": [0.27, 0.09], "k_mesh": [4, 2, 1], "largest_force_eV_per_angstrom": 0.104, "relaxation_settled": true, "thickest_mixed_layer_angstrom": 2.8, "contact_atoms": 58, "contact_atoms_over_3.6_angstrom_from_the_semiconductors": 38, "structure_from_the_learned_potential": {"lattice_angstrom": [[0.0, 5.905, 0.0], [-16.703, 0.0, 0.0], [-6.174, -2.515, 44.117]], "species": ["Si", "Si", "Ca", "Si", "Ca", "Si", "Ca", "Ca", "Ga", "As", "As", "Ca", "Ca", "Ca", "As", "As", "Ga", "Ga", "Ga", "Ca", "Sb", "Sb", "Ga", "Sb", "Ga", "Ga", "Ga", "Sb", "As", "Ga", "As", "Ga", "As", "As", "Ga", "Ga", "Ga", "Ga", "Ga", "Ga", "Sb", "Sb", "Sb", "Sb", "As", "Ga", "As", "Ga", "As", "Ga", "As", "Ga", "Ga", "Sb", "Ga", "Sb", "Ga", "Sb", "Ga", "Sb", "As", "Ga", "As", "Ga", "As", "Ga", "As", "Ga", "Ga", "Sb", "Ga", "Sb", "Ga", "Sb", "Ga", "Sb", "As", "Ga", "As", "Ga", "As", "Ga", "As", "Ga", "Ga", "Sb", "Ga", "Sb", "Ga", "Sb", "Ga", "Sb", "As", "As", "As", "As", "Ga", "Ga", "Ga", "Ga", "Ga", "Ga", "Ga", "Ga", "Sb", "Sb", "Sb", "Sb", "As", "As", "As", "As", "Ga", "Ga", "Ga", "Ga", "Ca", "Ga", "Ga", "Ga", "Ga", "Sb", "Sb", "Sb", "Sb", "Ca", "Ca", "Ca", "Ca", "Si", "Ca", "Ca", "Si", "Ca", "Si", "Si", "Si", "Ca", "Ca", "Ca", "Ca", "Ca", "Si", "Si", "Si", "Si", "Ca", "Ca", "Ca", "Ca", "Si", "Si", "Si", "Si", "Ca", "Ca", "Ca", "Ca", "Si", "Si", "Si", "Si", "Ca", "Ca", "Ca", "Ca", "Si", "Si", "Si", "Si"], "cartesian_positions_angstrom": [[-14.207, 4.032, -16.85], [-6.003, 1.218, -16.783], [-11.168, 2.587, -16.751], [-1.837, 2.483, -16.628], [-3.138, 5.581, -16.637], [-10.093, 5.55, -16.693], [-6.826, 4.174, -16.631], [-15.572, 1.147, -16.277], [-12.516, 5.581, -15.767], [-9.098, 4.016, -14.948], [-13.292, 2.916, -14.896], [-8.353, 1.066, -14.488], [-4.519, 1.763, -14.242], [-1.609, 3.653, -13.934], [-4.529, 4.697, -13.809], [-16.056, 5.326, -13.691], [-15.493, 2.721, -13.651], [-13.646, 5.2, -13.578], [-7.015, 3.977, -13.177], [-11.066, 3.96, -12.914], [-2.12, 1.508, -11.739], [-10.333, 1.192, -11.724], [-4.228, 5.802, -11.522], [-6.344, 1.623, -11.598], [-8.088, 5.558, -11.426], [-16.606, 6.031, -11.354], [-12.721, 5.909, -11.347], [-14.601, 1.806, -11.305], [-4.192, 4.444, -9.428], [-2.117, 3.028, -9.549], [-0.048, 4.492, -9.391], [-10.388, 2.913, -9.512], [-12.473, 4.44, -9.349], [-8.338, 4.366, -9.31], [-6.248, 3.055, -9.384], [-14.628, 3.242, -9.206], [-4.152, 5.801, -7.312], [-0.049, 5.83, -7.294], [-8.351, 5.8, -7.276], [-12.492, 5.819, -7.273], [-2.106, 1.531, -7.361], [-10.422, 1.481, -7.322], [-6.249, 1.453, -7.319], [-14.618, 1.463, -7.293], [-12.527, 4.429, -5.22], [-14.615, 3.055, -5.22], [-8.351, 4.429, -5.22], [-10.439, 3.055, -5.22], [-4.176, 4.429, -5.22], [-6.264, 3.055, -5.22], [-16.703, 4.429, -5.22], [-2.088, 3.055, -5.22], [-12.527, 5.803, -3.132], [-14.615, 1.476, -3.132], [-8.351, 5.803, -3.132], [-10.439, 1.476, -3.132], [-4.176, 5.803, -3.132], [-6.264, 1.476, -3.132], [-16.703, 5.803, -3.132], [-2.088, 1.476, -3.132], [-12.527, 4.429, -1.044], [-14.615, 3.055, -1.044], [-8.351, 4.429, -1.044], [-10.439, 3.055, -1.044], [-4.176, 4.429, -1.044], [-6.264, 3.055, -1.044], [-16.703, 4.429, -1.044], [-2.088, 3.055, -1.044], [-12.527, 5.803, 1.044], [-14.615, 1.476, 1.044], [-8.351, 5.803, 1.044], [-10.439, 1.476, 1.044], [-4.176, 5.803, 1.044], [-6.264, 1.476, 1.044], [-16.703, 5.803, 1.044], [-2.088, 1.476, 1.044], [-12.527, 4.429, 3.132], [-14.615, 3.055, 3.132], [-8.351, 4.429, 3.132], [-10.439, 3.055, 3.132], [-4.176, 4.429, 3.132], [-6.264, 3.055, 3.132], [-16.703, 4.429, 3.132], [-2.088, 3.055, 3.132], [-12.527, 5.803, 5.22], [-14.615, 1.476, 5.22], [-8.351, 5.803, 5.22], [-10.439, 1.476, 5.22], [-4.176, 5.803, 5.22], [-6.264, 1.476, 5.22], [-16.703, 5.803, 5.22], [-2.088, 1.476, 5.22], [-0.004, 4.358, 7.195], [-12.505, 4.377, 7.222], [-4.194, 4.432, 7.307], [-8.359, 4.458, 7.332], [-14.595, 3.031, 7.324], [-6.292, 3.074, 7.331], [-10.417, 3.024, 7.335], [-2.116, 3.029, 7.359], [-0.022, 5.808, 9.142], [-12.564, 5.714, 9.263], [-4.135, 5.851, 9.346], [-8.358, 5.877, 9.412], [-14.621, 1.433, 9.415], [-10.487, 1.48, 9.459], [-6.251, 1.576, 9.487], [-2.029, 1.549, 9.564], [-0.358, 4.445, 11.126], [-12.597, 4.279, 11.287], [-8.438, 4.552, 11.55], [-4.522, 4.852, 11.585], [-10.473, 3.082, 11.6], [-6.41, 3.206, 11.663], [-14.07, 2.269, 11.888], [-0.405, 0.93, 12.144], [-3.67, 1.894, 12.257], [-2.285, 5.008, 12.577], [-12.972, 6.117, 12.832], [-16.036, 3.354, 13.072], [-8.386, 5.984, 13.614], [-10.712, 1.419, 13.675], [-6.356, 1.927, 14.044], [-1.788, 3.287, 14.53], [-14.597, 5.122, 14.692], [-5.035, 4.914, 14.955], [-13.497, 2.165, 15.341], [-0.842, 0.368, 15.392], [-9.0, 3.081, 15.622], [-8.001, 5.914, 16.038], [-5.95, 1.527, 17.495], [-10.492, 5.96, 17.526], [-3.18, 5.994, 17.593], [-1.918, 2.997, 17.609], [-11.52, 3.072, 17.631], [-15.712, 1.655, 17.673], [-7.2, 4.455, 17.671], [-14.464, 4.544, 17.695], [-13.35, 1.645, 19.54], [-9.172, 3.046, 19.513], [-0.813, 6.057, 19.528], [-4.9, 4.53, 19.571], [-12.049, 4.404, 19.592], [-7.85, 5.882, 19.534], [-16.248, 2.99, 19.623], [-3.689, 1.448, 19.574], [-10.237, 5.939, 21.508], [-6.084, 1.48, 21.533], [-14.43, 4.508, 21.538], [-1.93, 2.99, 21.54], [-11.514, 3.096, 21.566], [-7.331, 4.526, 21.542], [-15.702, 1.659, 21.576], [-3.188, 6.033, 21.579], [-13.319, 1.65, 23.526], [-9.156, 3.08, 23.521], [-0.78, 6.061, 23.489], [-5.022, 4.537, 23.567], [-12.061, 4.501, 23.469], [-7.879, 5.895, 23.514], [-16.25, 3.05, 23.501], [-3.751, 1.486, 23.529], [-10.257, 5.963, 25.49], [-6.172, 1.474, 25.61], [-14.434, 4.539, 25.477], [-1.932, 3.027, 25.358], [-11.537, 3.218, 25.447], [-7.402, 4.553, 25.562], [-15.692, 1.707, 25.45], [-3.125, 5.984, 25.43]]}, "structure_relaxed_in_r2scan": {"lattice_angstrom": [[0.0, 5.905, 0.0], [-16.703, 0.0, 0.0], [-6.092, -2.584, 44.133]], "species": ["Si", "Si", "Ca", "Si", "Ca", "Si", "Ca", "Ca", "Ga", "As", "As", "Ca", "Ca", "Ca", "As", "As", "Ga", "Ga", "Ga", "Ca", "Sb", "Sb", "Ga", "Sb", "Ga", "Ga", "Ga", "Sb", "As", "Ga", "As", "Ga", "As", "As", "Ga", "Ga", "Ga", "Ga", "Ga", "Ga", "Sb", "Sb", "Sb", "Sb", "As", "Ga", "As", "Ga", "As", "Ga", "As", "Ga", "Ga", "Sb", "Ga", "Sb", "Ga", "Sb", "Ga", "Sb", "As", "Ga", "As", "Ga", "As", "Ga", "As", "Ga", "Ga", "Sb", "Ga", "Sb", "Ga", "Sb", "Ga", "Sb", "As", "Ga", "As", "Ga", "As", "Ga", "As", "Ga", "Ga", "Sb", "Ga", "Sb", "Ga", "Sb", "Ga", "Sb", "As", "As", "As", "As", "Ga", "Ga", "Ga", "Ga", "Ga", "Ga", "Ga", "Ga", "Sb", "Sb", "Sb", "Sb", "As", "As", "As", "As", "Ga", "Ga", "Ga", "Ga", "Ca", "Ga", "Ga", "Ga", "Ga", "Sb", "Sb", "Sb", "Sb", "Ca", "Ca", "Ca", "Ca", "Si", "Ca", "Ca", "Si", "Ca", "Si", "Si", "Si", "Ca", "Ca", "Ca", "Ca", "Ca", "Si", "Si", "Si", "Si", "Ca", "Ca", "Ca", "Ca", "Si", "Si", "Si", "Si", "Ca", "Ca", "Ca", "Ca", "Si", "Si", "Si", "Si", "Ca", "Ca", "Ca", "Ca", "Si", "Si", "Si", "Si"], "cartesian_positions_angstrom": [[-14.232, 4.066, -16.813], [-6.047, 1.254, -16.78], [-11.187, 2.689, -16.76], [-1.895, 2.513, -16.666], [-3.209, 5.616, -16.626], [-10.227, 5.665, -16.746], [-6.859, 4.197, -16.59], [-15.658, 1.142, -16.225], [-12.551, 5.653, -15.745], [-9.119, 4.141, -14.994], [-13.334, 2.828, -14.926], [-8.386, 1.123, -14.507], [-4.553, 1.792, -14.192], [-1.594, 3.654, -13.963], [-4.474, 4.717, -13.805], [-16.049, 5.33, -13.674], [-15.557, 2.621, -13.634], [-13.657, 5.172, -13.554], [-7.027, 3.876, -13.25], [-11.01, 3.993, -12.897], [-2.1, 1.533, -11.717], [-10.31, 1.198, -11.733], [-4.192, 5.805, -11.51], [-6.318, 1.579, -11.57], [-8.056, 5.496, -11.474], [-16.606, 6.012, -11.334], [-12.701, 5.916, -11.326], [-14.593, 1.781, -11.292], [-4.176, 4.436, -9.419], [-2.107, 3.028, -9.527], [-0.048, 4.491, -9.366], [-10.375, 2.901, -9.518], [-12.453, 4.436, -9.343], [-8.33, 4.358, -9.316], [-6.241, 3.04, -9.378], [-14.616, 3.243, -9.215], [-4.145, 5.798, -7.313], [-0.04, 5.837, -7.285], [-8.345, 5.792, -7.284], [-12.482, 5.819, -7.274], [-2.101, 1.528, -7.354], [-10.413, 1.48, -7.324], [-6.241, 1.445, -7.31], [-14.609, 1.466, -7.295], [-12.527, 4.429, -5.22], [-14.615, 3.055, -5.22], [-8.351, 4.429, -5.22], [-10.439, 3.055, -5.22], [-4.176, 4.429, -5.22], [-6.264, 3.055, -5.22], [-16.703, 4.429, -5.22], [-2.088, 3.055, -5.22], [-12.527, 5.803, -3.132], [-14.615, 1.476, -3.132], [-8.351, 5.803, -3.132], [-10.439, 1.476, -3.132], [-4.176, 5.803, -3.132], [-6.264, 1.476, -3.132], [-16.703, 5.803, -3.132], [-2.088, 1.476, -3.132], [-12.527, 4.429, -1.044], [-14.615, 3.055, -1.044], [-8.351, 4.429, -1.044], [-10.439, 3.055, -1.044], [-4.176, 4.429, -1.044], [-6.264, 3.055, -1.044], [-16.703, 4.429, -1.044], [-2.088, 3.055, -1.044], [-12.527, 5.803, 1.044], [-14.615, 1.476, 1.044], [-8.351, 5.803, 1.044], [-10.439, 1.476, 1.044], [-4.176, 5.803, 1.044], [-6.264, 1.476, 1.044], [-16.703, 5.803, 1.044], [-2.088, 1.476, 1.044], [-12.527, 4.429, 3.132], [-14.615, 3.055, 3.132], [-8.351, 4.429, 3.132], [-10.439, 3.055, 3.132], [-4.176, 4.429, 3.132], [-6.264, 3.055, 3.132], [-16.703, 4.429, 3.132], [-2.088, 3.055, 3.132], [-12.527, 5.803, 5.22], [-14.615, 1.476, 5.22], [-8.351, 5.803, 5.22], [-10.439, 1.476, 5.22], [-4.176, 5.803, 5.22], [-6.264, 1.476, 5.22], [-16.703, 5.803, 5.22], [-2.088, 1.476, 5.22], [-0.011, 4.362, 7.204], [-12.516, 4.383, 7.229], [-4.216, 4.414, 7.296], [-8.371, 4.447, 7.325], [-14.607, 3.028, 7.337], [-6.305, 3.055, 7.339], [-10.429, 3.024, 7.345], [-2.124, 3.038, 7.344], [-0.055, 5.778, 9.184], [-12.574, 5.728, 9.272], [-4.181, 5.813, 9.352], [-8.376, 5.855, 9.405], [-14.656, 1.424, 9.43], [-10.493, 1.48, 9.48], [-6.273, 1.545, 9.496], [-2.091, 1.506, 9.496], [-0.462, 4.263, 11.093], [-12.63, 4.283, 11.293], [-8.457, 4.521, 11.548], [-4.55, 4.85, 11.636], [-10.514, 3.079, 11.624], [-6.419, 3.185, 11.637], [-14.144, 2.28, 11.914], [-0.404, 0.993, 11.934], [-3.586, 1.976, 12.23], [-2.261, 5.101, 12.566], [-12.97, 6.147, 12.816], [-15.979, 3.538, 13.121], [-8.37, 6.021, 13.551], [-10.716, 1.393, 13.71], [-6.299, 1.935, 14.055], [-1.749, 3.358, 14.552], [-14.551, 5.227, 14.742], [-4.942, 4.964, 14.794], [-13.497, 2.252, 15.29], [-0.794, 0.44, 15.299], [-8.966, 3.083, 15.565], [-7.908, 5.934, 15.965], [-5.917, 1.536, 17.446], [-10.427, 5.979, 17.477], [-3.149, 5.984, 17.593], [-1.895, 3.025, 17.593], [-11.499, 3.099, 17.599], [-15.691, 1.669, 17.658], [-7.254, 4.481, 17.66], [-14.462, 4.564, 17.694], [-13.323, 1.644, 19.515], [-9.163, 3.037, 19.508], [-0.79, 6.062, 19.527], [-4.902, 4.523, 19.558], [-12.013, 4.413, 19.578], [-7.829, 5.866, 19.542], [-16.214, 2.987, 19.619], [-3.676, 1.449, 19.555], [-10.222, 5.926, 21.499], [-6.071, 1.481, 21.519], [-14.41, 4.507, 21.522], [-1.919, 2.994, 21.518], [-11.522, 3.096, 21.544], [-7.335, 4.523, 21.534], [-15.693, 1.676, 21.562], [-3.19, 6.052, 21.558], [-13.33, 1.653, 23.539], [-9.151, 3.076, 23.52], [-0.773, 6.069, 23.481], [-5.001, 4.528, 23.548], [-12.039, 4.47, 23.48], [-7.854, 5.878, 23.52], [-16.245, 3.055, 23.48], [-3.735, 1.482, 23.522], [-10.258, 5.945, 25.482], [-6.114, 1.449, 25.626], [-14.424, 4.54, 25.505], [-1.942, 3.04, 25.356], [-11.538, 3.194, 25.452], [-7.398, 4.548, 25.535], [-15.717, 1.761, 25.444], [-3.142, 5.999, 25.417]]}}], "notes_on_the_results": {"notes": ["at electron barriers under 0.19 eV the Fermi level is inside r²SCAN's own conduction band, whose electrons may hold the barrier up", "in 3 of its 4 cells the two crystals have mixed, so the interface isn't abrupt: the barrier there is that of the mixed layer found, and not of the contact's own crystal and face, and the interface energy includes the heat of that reaction, as far as this thin cell and short search let it go", "the search could add or remove atoms at the chemical potentials given, as if from a reservoir, and the interface energy includes what that gained; had the two crystals been their only source, with pure elements left over or the alloy's proportions shifted, the same cells would give 0.30 J/m², or less if those elements reacted in turn"]}, "run_times": ["structure search with the learned potential PET-MAD, 5 runs (121 to 170 atoms): 562 to 707 s each on 16 vCPUs (AMD EPYC, Intel Xeon).", "r²SCAN relaxation in our DFT code, 3 runs (121 to 162 atoms): 111 to 323 s each on 16 vCPUs (AMD EPYC, Intel Xeon).", "r²SCAN single point in our DFT code (121 atoms): 573 s on 16 vCPUs (Intel Xeon).", "r²SCAN single point in our DFT code, 3 runs (160 to 170 atoms): 137 to 192 s each on 60 vCPUs (Intel Xeon).", "r²SCAN relaxation in our DFT code (170 atoms): 184 s on 60 vCPUs (AMD EPYC)."]}